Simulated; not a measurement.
{"formula": "SrCaMgAsP", "space_group": "Cmc2_1", "property": "phonon spectrum", "method": {"name": "harmonic phonons by finite displacements in r²SCAN+rVV10", "program": "The DFT code for the forces and phonopy 4.13 for the interpolation, with our own scripts for the force constants and sums", "known_error": "In our tests of r²SCAN on insulators without moments, the highest optical frequency at Γ, without any longitudinal shift, was typically 1.3% from the measured one (91 crystals) and the entropy at 298 K 1.2% (62), with nine in ten within about 6 and 4%, but one soft polar mode was 30% too low."}, "notes": ["The force constants are from frozen waves at 6 distinct wavevectors, on a superlattice that is at least 8 Å across.", "The LO–TO splitting is from Born charges and ε∞ found by perturbation theory with r²SCAN.", "The optical frequencies at Γ are without the shift of the longitudinal modes.", "On a superlattice under 10 Å across the displacements may be off by 5% or more, since it has few of the long waves on which they rest.", "The sums over the modes are given whether or not the crystal survives to each temperature, and leave out anharmonicity and thermal expansion.", "An instability between the calculated wavevectors could be missed, as could a weak one to a uniform strain.", "The Debye temperature is that of a Debye spectrum with the same mean frequency, and can lie far from the usual one, which rests on the sound waves.", "The dispersion's lines are in the reciprocal axes of the conventional cell, and run from Γ up to the wave that doubles the primitive cell. A point with * is interpolated, which is least sure for the lowest branches, and can make a real mode imaginary. At ζ = 0 the longitudinal modes have their shift for that direction. On a superlattice under 10 Å across, a low mode with * can be off by half or more, as one was in our test of HfVGe.", "Wavevectors q are in the reciprocal axes of the conventional cell. After ≡ comes the shortest equivalent one.", "The remaining notes are on the crystal's structure and ground state.", "The gap in r²SCAN+rVV10 is typically 20 to 30% too narrow, by our tests."], "values": {"has_imaginary_modes": false, "highest_frequency_cm-1": 376, "optical_frequencies_at_gamma_cm-1": [83, 92, 102, 103, 107, 125, 134, 136, 142, 165, 168, 168, 172, 182, 186, 188, 191, 206, 219, 222, 233, 242, 278, 297, 323, 342, 342], "highest_longitudinal_frequency_at_gamma_cm-1": 376, "frequencies_at_zone_boundary_cm-1": {"q = (1, 0, 1/2) ≡ (0, 1, 1/2)": [43, 43, 82, 82, 102, 102, 104, 104, 118, 118, 142, 142, 165, 165, 171, 171, 180, 180, 195, 195, 208, 208, 235, 235, 267, 267, 326, 326, 342, 342], "q = (0, 0, 1/2)": [48, 48, 71, 71, 76, 76, 114, 114, 128, 128, 136, 136, 163, 163, 164, 164, 185, 185, 196, 196, 213, 213, 238, 238, 279, 279, 316, 316, 342, 342], "q = (1, 0, 0) ≡ (0, 1, 0)": [51, 64, 65, 71, 88, 95, 103, 111, 114, 128, 133, 146, 164, 167, 168, 178, 179, 187, 191, 204, 204, 210, 225, 245, 253, 269, 325, 333, 341, 343], "q = (1/2, 1/2, 1/2)": [59, 59, 105, 105, 114, 114, 118, 118, 130, 130, 138, 138, 158, 158, 173, 173, 187, 187, 206, 206, 232, 232, 242, 242, 259, 259, 325, 325, 330, 330], "q = (1/2, 1/2, 0)": [81, 85, 99, 108, 110, 111, 122, 123, 126, 133, 143, 147, 150, 160, 161, 168, 179, 190, 197, 219, 226, 230, 239, 246, 249, 250, 316, 323, 333, 343]}, "dispersion_cm-1": {"(ζ, 0, 0)": {"ζ = 0": [0, 0, 0, 83, 92, 103, 107, 107, 125, 134, 136, 142, 165, 168, 170, 172, 182, 185, 188, 191, 219, 222, 233, 237, 242, 278, 297, 323, 342, 376], "ζ = 1/2*": [81, 85, 100, 105, 110, 116, 119, 122, 127, 135, 143, 146, 150, 160, 161, 168, 178, 191, 197, 219, 226, 229, 239, 246, 250, 250, 318, 319, 339, 339], "ζ = 1": [51, 64, 65, 71, 88, 95, 103, 111, 114, 128, 133, 146, 164, 167, 168, 178, 179, 187, 191, 204, 204, 210, 225, 245, 253, 269, 325, 333, 341, 343]}, "(0, ζ, 0)": {"ζ = 0": [0, 0, 0, 83, 92, 102, 103, 107, 125, 134, 136, 164, 165, 168, 168, 172, 183, 185, 188, 192, 206, 220, 222, 233, 258, 279, 323, 331, 342, 342], "ζ = 1/2*": [30, 36, 51, 81, 91, 96, 100, 110, 124, 134, 136, 150, 164, 167, 168, 175, 181, 187, 190, 195, 205, 216, 224, 238, 257, 274, 324, 332, 341, 343], "ζ = 1": [51, 64, 65, 71, 88, 95, 103, 111, 114, 128, 133, 146, 164, 167, 168, 178, 179, 187, 191, 204, 204, 210, 225, 245, 253, 269, 325, 333, 341, 343]}, "(0, 0, ζ)": {"ζ = 0": [0, 0, 0, 88, 92, 102, 103, 108, 126, 134, 136, 142, 165, 168, 168, 172, 182, 186, 191, 203, 206, 219, 222, 242, 278, 283, 297, 325, 342, 342], "ζ = 1/4*": [32, 39, 40, 84, 86, 88, 105, 107, 127, 131, 134, 150, 162, 163, 166, 174, 184, 185, 186, 203, 206, 219, 229, 241, 278, 282, 304, 323, 342, 342], "ζ = 1/2": [48, 48, 71, 71, 76, 76, 114, 114, 128, 128, 136, 136, 163, 163, 164, 164, 185, 185, 196, 196, 213, 213, 238, 238, 279, 279, 316, 316, 342, 342]}}, "density_of_states": {"bin_width_cm-1": 20, "percent_of_modes": [0, 1, 3, 4, 7, 11, 12, 8, 9, 9, 7, 6, 8, 2, 0, 5, 3, 5, 0]}, "mean_frequency_cm-1": 182, "mean_frequency_by_element_cm-1": {"Sr": 108, "Ca": 181, "Mg": 251, "As": 142, "P": 228}, "debye_temperature_of_the_mean_frequency_K": 349, "widest_gap_cm-1": 12, "branch_groups": [{"branches": 26, "range_cm-1": [0, 283], "kinetic_energy_percent": {"As": 23, "Sr": 23, "Ca": 22, "P": 18, "Mg": 14}}, {"branches": 4, "range_cm-1": [295, 376], "kinetic_energy_percent": {"Mg": 58, "P": 36}}], "zero_point_energy_meV_per_atom": 33.8, "vibrational_free_energy_meV_per_atom": {"50 K": 33, "100 K": 30, "200 K": 13, "298 K": -16, "600 K": -144, "1000 K": -374}, "vibrational_entropy_J_per_K_mol_atoms": {"50 K": 2.9, "100 K": 10.1, "200 K": 22.9, "298 K": 31.8, "600 K": 48.6, "1000 K": 61.2}, "isochoric_heat_capacity_J_per_K_mol_atoms": {"50 K": 6.3, "100 K": 14.8, "200 K": 21.3, "298 K": 23.2, "600 K": 24.5, "1000 K": 24.8}, "isochoric_specific_heat_at_298_K_J_per_g_K": 0.449, "mean_on_site_force_constant_N_per_m": {"Sr": 69, "Ca": 85, "Mg": 98, "As": 98, "P": 105}, "rms_displacement_along_one_axis_at_298_K_Å": {"Sr": 0.108, "Ca": 0.099, "Mg": 0.097, "As": 0.088, "P": 0.099}, "rms_displacement_along_one_axis_at_0_K_Å": {"Sr": 0.046, "Ca": 0.052, "Mg": 0.057, "As": 0.042, "P": 0.054}, "rms_displacement_by_axis_at_298_K_Å": {"Sr": {"a": 0.095, "b": 0.096, "c": 0.131}, "Ca": {"a": 0.094, "b": 0.112, "c": 0.09}, "Mg": {"a": 0.088, "b": 0.094, "c": 0.109}, "As": {"a": 0.085, "b": 0.091, "c": 0.089}, "P": {"a": 0.08, "b": 0.092, "c": 0.121}}}, "structure": {"cell": {"a": 4.305, "b": 16.632, "c": 7.163}, "sites": [["Sr", "4a", 0, 0.2038, 0], ["Ca", "4a", 0, 0.0328, 0.3295], ["Mg", "4a", 0, 0.4041, 0.1667], ["As", "4a", 0, 0.4405, 0.5368], ["P", "4a", 0, 0.168, 0.5753]], "relaxed_in": "r²SCAN+rVV10", "starting_structure": "a calculated one from the Open Quantum Materials Database"}, "ground_state": {"method": "r²SCAN+rVV10", "program": "dft", "energy_above_hull_meV_per_atom": 1, "magnetic_order": "none"}, "notes_on_the_results": {"notes": ["The zone's boundary is listed only where a wave doubles the cell. The softest mode there has 60% of its kinetic energy on Sr, 13% on P and 12% on As. Sr moves furthest."]}, "run_times": {"this_property": ["r²SCAN+rVV10 single point, 81 runs: from 11 s (10 atoms, 128 k-points) to 26 s (20 atoms, 64 k-points) on 16 vCPUs, summing to 26 min.", "r²SCAN DFPT permittivity and Born charges with their ground state (10 atoms, 60 k-points, 270-point k-mesh for the density and further k-points of its own for the field's response): 59 s on 16 vCPUs (AMD EPYC).", "phonopy, phonon spectrum and thermal properties from given force constants (10 atoms): 2 s on 4 vCPUs (AMD EPYC).", "phonopy, phonon density of states from given force constants (10 atoms): 2 s on 4 vCPUs (AMD EPYC).", "phonopy, phonon dispersion from given force constants (10 atoms): 2 s on 4 vCPUs (AMD EPYC).", "Together these used 7.2 vCPU-hours."]}}